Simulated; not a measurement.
{"formula": "Y2Ti2O7", "space_group": "Fd-3m", "property": "the optical frequencies, with the atoms that move in each", "method": {"name": "lattice dynamics at Γ, starting from the crystal as relaxed in PBEsol", "program": "our DFT code", "run_in": "PBEsol", "as_run": ["Our DFT code calculated the vibrations at Γ by perturbation theory in PBEsol, for the relaxed crystal."], "in_general": "The harmonic frequencies at the zone centre of the primitive cell are calculated in the ground state's own method and magnetic order, for a metal or an insulator. They leave out the longitudinal shift, anharmonicity and the rest of the zone, so they can't show that a crystal is stable. Against 15 or more crystals' measurements, r²SCAN's and HSE06's highest frequency was typically 2 or 3% off, more if soft. Our DFT code gives the force constants, or VASP the forces on displaced atoms, from which our own scripts take them. The scripts impose the crystal's symmetry and the acoustic sum rule, and find the modes."}, "notes": ["Our DFT code calculated the vibrations at Γ by perturbation theory in PBEsol, for the relaxed crystal."], "caution": "Some of these results are doubtful; see the notes after them.", "structure": {"origin_choice": 2, "cell": {"a": 10.047}, "sites": [["Y", "16c", 0, 0, 0], ["Ti", "16d", 0.5, 0.5, 0.5], ["O", "8a", 0.125, 0.125, 0.125], ["O", "48f", 0.4196, 0.125, 0.125]], "relaxed_in": "PBEsol", "starting_structure": "a measured one from the Crystallography Open Database"}, "values": {"lowest_optical_vibration_at_Γ_in_cm⁻¹": 19, "highest_vibration_at_Γ_without_the_longitudinal_shift_in_cm⁻¹": 772}, "notes_on_the_results": {"notes": ["Optical vibrations at Γ in cm⁻¹, each with the element that has the largest share of its kinetic energy: 19 (×3, 60% Ti), 34 (×3, 80% Ti), 45 (×3, 60% Y), 91 (×2, 93% Y), 122 (×3, 61% Y), 171 (×2, 78% O), 177 (×3, 64% O), 235 (×3, 69% O), 260 (×3, 100% O), 288 (55% O), 289 (×3, 100% O), 302 (×3, 100% O), 319 (×2, 100% O), 365 (×3, 59% Ti), 389 (94% Ti), 397 (58% Y), 434 (×3, 100% O), 440 (×3, 85% O), 475 (×2, 74% Ti), 495 (100% O), 530 (×3, 70% O), 541 (×3, 100% O), 563 (×3, 100% O), 578 (×3, 100% O), 772 (×3, 100% O). In a polar crystal these are the transverse frequencies.", "The lowest frequency is too near zero to tell whether the crystal would distort, since for such a vibration a real one under 20 cm⁻¹ can't be told from an imaginary one.", "Each element's frequency in cm⁻¹, if one of its atoms moved in every primitive cell, all in step, with the other atoms held, as a root mean square over sites and directions: Y 182, Ti 286 and O 437. The root mean square of all the frequencies at Γ, with the three acoustic ones as zero, is 378 cm⁻¹."], "on_the_method": {"caveats": ["The lowest frequency is too near zero to tell whether the crystal would distort, since for such a vibration a real one under 20 cm⁻¹ can't be told from an imaginary one."]}}, "run_times": {"this_calculation": ["Our DFT code, PBEsol DFPT Γ-point phonons with their ground state (22 atoms, 4×4×4 k-mesh): 58 s on 16 vCPUs (Intel Xeon)."]}}